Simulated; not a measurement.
{"formula": "CsPb2PuO6", "space_group": "R3", "property": "magnetic ground state among collinear orders", "method": {"name": "r²SCAN+U (U = 1 eV on Pu)", "program": "dft", "known_error": "Our tests don't give its error for the magnetic order of a compound of Np or Pu, and it can choose the wrong order, or give one to a crystal that really has none."}, "notes": ["The moments are spins alone, and a site's is that within a sphere whose radius is about 0.4 of its atom's shortest bond.", "A label such as O1 counts that element's sites, in the structure's order.", "The values with spin–orbit coupling rest on a further run, with no atom moved and the spins started along c. All the others leave it out. A small change in an actinide's spin doesn't show that the coupling matters little.", "The moments on plutonium are the spins alone, without the orbital moment, which opposes the spin and is usually as large or larger. The real moments on plutonium, and their order, may be quite different, or they may vanish.", "With spin–orbit coupling a gap in r²SCAN+U is usually too narrow, so it needn't be nearer the real one than the gap without.", "The nearest spins form triangles, whose three spins can't all be opposed. So a non-collinear order, which this search leaves out, may be lower."], "caution": "Some of these results are doubtful; see the notes after them.", "values": {"magnetic_order": "antiferromagnetic", "kind_of_order_is_decided_in_this_method": true, "net_moment_μB_per_formula_unit": 0.0, "site_moments_μB": {"Pu": [1.3, -1.3], "O1": [0.07, -0.07], "O2": [0.09, -0.09]}, "with_spin_orbit": {"sizes_of_spin_moments_μB": {"Pu": 1.18}}, "without_it_on_the_same_k_points": {"sizes_of_spin_moments_μB": {"Pu": 1.3}}, "list_of_orders": [{"order": "the ground state's order (spins opposed in 2/3 of the Pu–Pu pairs at 6.12 Å and 1/3 at 7.11 Å)", "energy_meV_per_magnetic_atom": -0.6}, {"order": "spins opposed in 2/3 of the Pu–Pu pairs at 6.12 Å and 2/3 at 7.11 Å", "energy_meV_per_magnetic_atom": -0.3}, {"order": "parallel spins", "energy_meV_per_magnetic_atom": 0}, {"order": "spins opposed in none of the Pu–Pu pairs at 6.12 Å and all at 7.11 Å", "energy_meV_per_magnetic_atom": 0.8}]}, "structure": {"cell": {"a": 6.123, "c": 18.517}, "sites": [["Cs", "3a", 0, 0, 0], ["Pb", "3a", 0, 0, 0.2176], ["Pb", "3a", 0, 0, 0.766], ["Pu", "3a", 0, 0, 0.5575], ["O", "9b", 0.0213, 0.4568, 0.1649], ["O", "9b", 0.1445, 0.7838, 0.2871]], "relaxed_in": "r²SCAN+U (U = 1 eV on Pu)", "starting_structure": "a calculated one from the Alexandria database"}, "ground_state": {"method": "r²SCAN+U", "program": "dft", "energy_above_hull_meV_per_atom": 157}, "notes_on_the_results": {"notes": ["By their coarse meshes of k-points, the list's energies can be several meV off.", "Spins are opposed in 2/3 of the Pu–Pu pairs at 6.12 Å and in 1/3 at 7.11 Å. The spins form alternating (101) layers, 5.1 Å apart. With its spins parallel, the net moment is 1.00 μB per formula unit, which counts the spin outside the spheres too.", "This is the lowest state found from five collinear starts. The list's distances and energies, per Pu, are from rougher runs with fewer k-points, on the structure relaxed from parallel spins. With the full k-points, and relaxed only where that promised a gain, this state lies 0.6 meV per Pu below parallel spins. Relaxing this order promised next to no gain, so its structure is the one to which the parallel start relaxed. The list leaves out the state without moments, which lies at +952.", "The electrons with a U may settle in several states, and this is the lowest that a search found in this cell."]}}